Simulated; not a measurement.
{"formula": "BaTa2Se6", "space_group": "P-31m", "property": "electric field gradients and quadrupole couplings", "method": {"name": "r²SCAN+rVV10", "program": "dft", "known_error": "In our tests on 74 crystals, 83 quadrupole couplings of various elements lay typically 10% from the measured ones, and within 25% four times in five, though small ones can be far off."}, "notes": ["The gradients are for atoms at rest. Vzz is the tensor's principal value of largest size. A coupling is the size of eQVzz/h, for the isotope's tabulated quadrupole moment Q (Stone, IAEA, INDC(NDS)-0833, 2021).", "Spin–orbit coupling is left out, which can move the gradients at and beside Ta. In our tests it moved some heavy elements' by next to nothing, and Bi's in Bi₂Se₃ by over half.", "The remaining notes are on the crystal's structure and ground state.", "The gap in r²SCAN+rVV10 is typically 20 to 30% too narrow, by our tests."], "values": {"sites": {"Ba": {"Vzz_1e21_V_per_m2": -0.42, "asymmetry": 0.0, "Vzz_axis": "along c", "isotope": "137Ba", "quadrupole_coupling_size_MHz": 2.38, "highest_NQR_line_MHz": 1.19}, "Ta": {"Vzz_1e21_V_per_m2": -12.3, "asymmetry": 0.0, "isotope": "181Ta", "quadrupole_coupling_size_MHz": 943, "highest_NQR_line_MHz": 202}, "Se": {"Vzz_1e21_V_per_m2": -2.42, "asymmetry": 0.26}}}, "structure": {"cell": {"a": 6.725, "c": 6.77}, "sites": [["Ba", "1a", 0, 0, 0], ["Ta", "2d", "1/3", "2/3", 0.5], ["Se", "6k", 0.4034, 0, 0.272]], "relaxed_in": "r²SCAN+rVV10", "starting_structure": "a calculated one from the Alexandria database"}, "ground_state": {"method": "r²SCAN+rVV10", "program": "dft", "energy_above_hull_meV_per_atom": 93, "magnetic_order": "none"}, "run_times": {"this_property": ["r²SCAN+rVV10 single point with electric field gradients (9 atoms, 150 k-points): 18 s on 4 vCPUs (AMD EPYC)."]}}